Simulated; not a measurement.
{"formula": "SrPd2Sn", "space_group": "Pnma", "property": "Bader charges", "method": {"name": "r²SCAN, with Bader's analysis of the density", "program": "our DFT code", "known_error": "In our tests on over 100 crystals, our DFT code's and VASP's mean charges of an element differed by 0.01 e in the median, and by about 0.3 e at most, in perchlorates, where our DFT code's match a calculation with all the electrons."}, "notes": ["A Bader charge is not an oxidation state: in a salt it's usually smaller, and in an alloy it also counts how the atoms share the space.", "Our own script averages the atoms' charges, and gives any maximum of the density on a bond between two like atoms of a non-metal or metalloid to those atoms.", "Electrons between the atoms, as in an electride, count as an atom's unless the density has a maximum there.", "The values leave out spin–orbit coupling."], "values": {"mean_charges_e": {"Sr": 1.4, "Pd": -0.78, "Sn": 0.16}, "mean_basin_volumes_Å3": {"Sr": 19.3, "Pd": 24.3, "Sn": 23.0}}, "structure": {"cell": {"a": 7.911, "b": 7.113, "c": 6.462}, "sites": [["Sr", "4c", 0.0188, 0.25, 0.1585], ["Pd", "8d", 0.1635, 0.0564, 0.5828], ["Sn", "4c", 0.3656, 0.25, 0.8426]], "relaxed_in": "r²SCAN", "starting_structure": "a calculated one from the Alexandria database"}, "ground_state": {"method": "r²SCAN", "program": "our DFT code", "energy_above_hull_meV_per_atom": 0, "magnetic_order": "none"}, "run_times": {"this_property": ["Our DFT code, r²SCAN single point with Bader charges (16 atoms, 240 k-points): 21 s on 16 vCPUs (AMD EPYC)."]}}